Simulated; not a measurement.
{"formula": "Cd4Te3Se", "space_group": "P-43m", "property": "pair of antisites", "of": {"defect": "Cd and Te on each other's sites", "ends_as": "another defect, in which an exchanged atom lies far from the site that it was given", "charge": 0}, "method": {"name": "r²SCAN+rVV10 supercell, relaxed in a fixed cell", "program": "dft", "known_error": "It wasn't checked against measurement; in seven tests a larger cell changed it by up to 0.34 eV, and may change it by more where the two atoms aren't neighbours or leave their sites."}, "notes": ["Two nearby atoms of unlike elements, from among Cd and Te, were exchanged in a supercell of 64 atoms that repeats every 12.8 Å, and all atoms were relaxed in the fixed cell.", "Only the neutral defect was calculated, though in a crystal with a gap a charged one may cost less.", "The values leave out spin–orbit coupling.", "The remaining notes are on the crystal's structure and ground state.", "Without spin–orbit coupling, a narrow gap in r²SCAN+rVV10 of a compound of Sb, Te, Hg or Tl can be too wide as well as too narrow.", "With spin–orbit coupling a gap in r²SCAN+rVV10 is usually too narrow, so it needn't be nearer the real one than the gap without."], "values": {"energy_to_exchange_two_nearby_atoms_eV": 4.13}, "structure": {"cell": {"a": 6.414}, "sites": [["Cd", "4e", 0.2409, 0.2409, 0.2409], ["Te", "3c", 0, 0.5, 0.5], ["Se", "1a", 0, 0, 0]], "relaxed_in": "r²SCAN+rVV10", "starting_structure": "an ordered model of a disordered alloy, made by putting other elements into a structure from the Materials Project or the Crystallography Open Database and relaxing it with the learned potential PET-OMat"}, "ground_state": {"method": "r²SCAN+rVV10", "program": "dft", "energy_above_hull_meV_per_atom": 11, "magnetic_order": "none"}, "notes_on_the_results": {"notes": ["The pair is Cd–Te (2.81 Å), whose exchange takes 4.13 eV.", "The exchanged Te ends 1.5 Å from the site that it was given, so the energy is that of what the swap turns into, and not of a plain pair of antisites. The distances that shorten by 0.4 Å or more, to under 3.6 Å, are 1 Cd–Te from 4.37 to 3.37 Å and 2 Cd–Te from 4.54 to 3.39 Å. Besides, 1 Te, 2 Cd and 1 Se move by 0.6 to 1.5 Å.", "The crystal's gap in r²SCAN+rVV10 is 1.02 eV, and the swap leaves 2.0 electrons in it, about 0.7 eV above the valence band.", "A learned potential (PET-OMat) gave DFT its first guess, and found no other low minimum by pushing the atoms around this pair, leaving aside any in which it goes back."]}, "run_times": {"this_property": ["The learned potential PET-OMat, relaxations of a supercell with an antisite pair (64 atoms, 1 defect position): 34 s on 16 vCPUs (AMD EPYC).", "r²SCAN+rVV10 relaxation in a fixed cell, 2 runs (64 atoms, 4 k-points): 55 s (5 steps) and 2.5 min (15 steps) on 16 vCPUs (AMD EPYC).", "r²SCAN+rVV10 single point, 3 runs (64 atoms): from 62 s (4 k-points, spin-polarised) to 4.2 min (3×3×3 k-mesh) on 16 vCPUs (AMD EPYC), summing to 6.5 min.", "r²SCAN+rVV10 single point, 2 runs (8 atoms): 10 s (32 k-points) and 19 s (6×6×6 k-mesh) on 4 vCPUs (AMD EPYC).", "Together these used 2.8 vCPU-hours.", "Its runs, timed or not, include those on the perfect crystal."]}}